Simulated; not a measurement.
{"formula": "Sr2AlGeAs", "space_group": "P2_1/m", "property": "large polarons", "method": {"name": "r²SCAN+rVV10, by Fröhlich's model and Feynman's solution of it, from the band masses, the Born charges and the vibrations at Γ, with the response to a field in r²SCAN", "program": "dft", "known_error": "In our tests on six simple semiconductors and halides, the electrons' coupling lay within 20% of the value that follows from measurements in five (listed by Devreese, arXiv:cond-mat/0004497) and was half of it in CuCl (whose measured phonon we took from memory), and holes, edges of d or f bands and compounds of Pb, Bi or Po weren't tested."}, "notes": ["Spin–orbit coupling is left out. Where an edge is made of the levels of As, other than s levels, it can change that carrier's mass severalfold, and the other values change with the mass.", "Masses are in electron masses, at the polar phonons' energy from each band edge, and α is the Fröhlich coupling. The model leaves out short-range forces, which can trap a carrier whatever its α.", "Here k is in the reciprocal vectors of the cell that is given."], "caution": "Some of these results are doubtful; see the notes after them.", "values": {"electron_frohlich_coupling": 0.635, "electron_polaron_binding_meV": 13, "electron_polaron_mass_m_e": 0.46, "hole_frohlich_coupling": 0.545, "hole_polaron_binding_meV": 11, "hole_polaron_mass_m_e": 0.25, "mean_longitudinal_polar_phonon_meV": 21}, "structure": {"cell": {"a": 7.631, "b": 4.271, "c": 9.416, "beta": 107.11}, "sites": [["Sr", "2e", 0.1755, 0.25, 0.4042], ["Sr", "2e", 0.2329, 0.25, 0.9604], ["Al", "2e", 0.5024, 0.25, 0.7288], ["Ge", "2e", 0.6838, 0.25, 0.3039], ["As", "2e", 0.8252, 0.25, 0.8242]], "relaxed_in": "r²SCAN+rVV10", "starting_structure": "a calculated one from the Alexandria database"}, "ground_state": {"method": "r²SCAN+rVV10", "program": "dft", "energy_above_hull_meV_per_atom": 81, "magnetic_order": "none"}, "notes_on_the_results": {"notes": ["ε∞ is 12.25 and ε₀ is 20.1, and 1/ε∞ − 1/ε₀, as a mean over directions, is 0.0331. The longitudinal polar modes that screen most lie between 12 and 37 meV. One mean stands for them only roughly.", "Electrons, at a point near k = (0.31, 0.46, −0.22): the conductivity mass is 0.41, and α uses ⟨√m⟩² = 0.50. Summed over the polar modes, α is 0.63, and with a mean phonon of 20 meV the length √(ħ/2mω) is 19.3 Å. The polaron is bound by 13.1 meV, and its mass is 0.46. With the band's anisotropy, the coupling is taken to add to the polaron's mass as α = 0.75 would in a round band. By direction and band, the masses run from about 0.20 to 1.7 or more, so one mass stands for them only roughly.", "Holes, at Γ: the conductivity mass is 0.22, and α uses ⟨√m⟩² = 0.33. Summed over the polar modes, α is 0.54, and with a mean phonon of 20 meV the length √(ħ/2mω) is 24.0 Å. The polaron is bound by 11.0 meV, and its mass is 0.25. With the band's anisotropy, the coupling is taken to add to the polaron's mass as α = 0.73 would in a round band. By direction and band, the masses run from about 0.084 to 1.4 or more, so one mass stands for them only roughly.", "With so narrow a calculated gap, ε∞ and a light band's mass can be far off, and the polarons' values with them.", "The remaining notes are on the crystal's structure and ground state.", "In r²SCAN+rVV10, a gap as narrow as this crystal's is often half the real one, or less."]}, "run_times": {"this_property": ["r²SCAN+rVV10 finite-difference Γ-point phonons with their ground state (10 atoms, 140 k-points): 4.8 min on 16 vCPUs (Intel Xeon).", "r²SCAN DFPT permittivity and Born charges with their ground state (10 atoms, 140 k-points, 400-point k-mesh for the density and further k-points of its own for the field's response): 6.3 min on 16 vCPUs (Intel Xeon).", "r²SCAN+rVV10 single point with band energies, 2 runs (10 atoms, 80 k-points): 17 s (bands at 105 k-points) and 26 s (bands at 393 k-points) on 16 vCPUs (Intel Xeon).", "r²SCAN+rVV10 single point with band energies, 2 runs (10 atoms, 80 k-points): 17 s (bands at 1 k-point) and 17 s (bands at 6 k-points) on 4 vCPUs (Intel Xeon).", "Together these used 3.2 vCPU-hours."]}}